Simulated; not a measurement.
{"material": "amorphous Si₅₇H₄₃ at 2.143 g/cm³", "family": "covalent amorphous films", "design": {"base": "Si", "second": "H", "second_percent": 43, "third": null, "third_percent": 0, "fourth": null, "fourth_percent": 0, "packing": 103}, "nominal_atomic_percent": {"H": 43.0, "Si": 57.0}, "method": "One cell of this glass, which learned potentials quenched from the melt and DFT then relaxed. One cell's values scatter about the glass's. Springs hindered gas molecules from forming while it was hot, and where there is Si they also hinder any O from bonding to C or H. The density is an input. So fast a quench leaves far more dangling bonds than a real film has, and the composition may really crystallise or unmix. VASP then calculated the cells in r²SCAN+rVV10 at one k-point, without spin. A cell counts as relaxed if no force is over 0.15 eV/Å. A learned potential proposes how the ions follow a strain or a field, and directions in which it slides are pinned. That can leave one cell's modulus a fifth too high. The moduli are Voigt's averages, an upper bound. Neighbours are counted within 0.4 Å of the sum of their covalent radii but not across four-membered rings, and their means are over the atoms other than hydrogen. The mean bond length averages each kind of bond's median, and leaves out bonds to hydrogen. The formation energy is from the elements' crystals and molecules, whose runs had their own cutoff and k-meshes, with no correction. The electrons' responses are plain r²SCAN's. The spectrum is of independent electrons on a finer mesh, with the empty bands raised by HSE06's shift. The index is at 633 nm, from ε∞ in a finite field, with that spectrum's dispersion. A defect's absorption can pull a cell's index below √ε∞.", "check_against_measurements": {"summary": "Against measurements on deposited films, at their measured densities, this method's mean error, and its root-mean-square error in a change, were: Young's modulus 15% high and 31% (9 cases, and 4 with no value); index 31% high and 76% (10 cases, and 7 with no value); dielectric constant κ 4% low and 23% (13 cases, and 1 with no value). Over amorphous materials of all sorts, they were 1% high and 2% for 50 bond lengths, and 1% high and 13% for 53 coordination numbers. The index did no better than predicting no change. No formation energy or thermal conductivity was compared.", "properties": {"Young's modulus": {"bar": "missed, with an error in a change of 31%, against a bar of 22% and 143% for predicting no change", "least_change_taken_as_resolved": "37%"}, "dielectric constant κ": {"bar": "missed, with an error in a change of 23%, against a bar of 15% and 40% for predicting no change", "least_change_taken_as_resolved": "27%"}, "mean bond length": {"bar": "missed, with an error in a change of 2.7% among films, against a bar of 2% and 22% for predicting no change", "least_change_taken_as_resolved": "4%"}, "mean coordination number": {"bar": "missed, with an error in a change of 13% (15% among films), against a bar of 10% and 69% for predicting no change", "least_change_taken_as_resolved": "17%"}}, "failed": {"refractive index": "an error in a change of 76%, against a bar of 3.5% and 18% for predicting no change"}}, "atoms_in_the_cell": {"H": 62, "Si": 82}, "density_g_per_cm3": 2.143, "youngs_modulus_gpa": 76.387, "mean_coordination": 3.988, "mean_bond_length_angstrom": 2.298, "formation_energy_ev_per_atom": 0.22, "pressure_gpa": 8.267, "bulk_modulus_gpa": 67.114, "shear_modulus_gpa": 29.149, "electronic_dielectric_constant": 9.408, "hse06_gap_between_levels_at_gamma_ev": 1.328, "failures": [], "structure_from_the_learned_potential": {"cubic_cell_side_angstrom": 12.238, "positions_angstrom": {"H": [[11.049, 6.858, 11.612], [9.876, 6.596, 1.02], [2.362, 1.74, 3.877], [2.602, 0.078, 0.861], [7.507, 2.64, 6.059], [7.388, 4.837, 4.956], [5.251, 3.882, 2.335], [5.171, 1.852, 6.483], [1.713, 3.581, 3.524], [0.642, 4.394, 1.888], [7.929, 3.414, 8.664], [11.832, 7.44, 9.595], [1.491, 8.554, 7.15], [5.448, 4.011, 6.592], [4.326, 1.836, 10.432], [9.857, 6.538, 4.608], [9.351, 8.179, 2.502], [2.408, 0.9, 10.835], [0.508, 8.388, 2.887], [2.571, 10.23, 7.966], [0.526, 10.164, 8.51], [0.558, 1.811, 2.551], [0.316, 10.832, 6.241], [11.002, 8.05, 1.189], [2.248, 0.172, 2.782], [5.494, 0.089, 7.943], [3.197, 2.698, 6.9], [8.472, 5.823, 3.211], [5.826, 5.046, 8.698], [4.693, 2.614, 0.324], [0.789, 8.289, 10.126], [0.687, 11.245, 10.624], [6.419, 3.693, 0.306], [1.914, 6.568, 10.038], [10.075, 4.167, 8.845], [6.954, 1.646, 0.509], [0.604, 11.607, 0.487], [3.637, 5.318, 9.824], [12.171, 4.556, 4.632], [5.803, 3.15, 4.574], [1.651, 7.379, 12.182], [5.124, 0.517, 11.631], [0.507, 6.628, 4.474], [7.062, 4.358, 10.881], [11.542, 6.379, 2.425], [11.491, 9.717, 4.478], [3.434, 0.385, 7.467], [5.341, 1.857, 1.746], [3.175, 11.218, 11.709], [4.045, 2.7, 5.127], [3.258, 2.803, 2.285], [1.256, 8.919, 4.817], [4.166, 4.078, 4.198], [11.135, 1.013, 0.488], [0.37, 5.576, 6.405], [10.279, 4.757, 3.586], [2.043, 12.107, 8.867], [2.059, 4.286, 5.751], [9.122, 2.701, 0.272], [10.065, 3.825, 5.22], [1.637, 6.241, 7.972], [11.606, 8.846, 6.267]], "Si": [[5.375, 7.25, 6.587], [3.572, 9.764, 8.929], [3.196, 3.506, 8.133], [2.893, 4.996, 0.163], [8.37, 5.041, 10.996], [1.108, 11.788, 5.425], [8.62, 9.092, 3.422], [1.762, 11.102, 3.274], [5.461, 11.068, 8.929], [5.162, 11.024, 2.025], [7.421, 5.955, 2.18], [3.027, 5.811, 7.69], [1.192, 8.616, 11.499], [6.323, 10.057, 0.173], [8.186, 8.807, 11.689], [4.655, 4.988, 10.891], [9.918, 10.302, 11.658], [4.046, 10.021, 5.59], [11.254, 0.659, 8.853], [6.389, 1.225, 7.01], [7.961, 0.671, 10.219], [7.24, 3.375, 4.755], [5.448, 7.103, 10.482], [7.094, 9.689, 8.118], [8.797, 6.331, 9.153], [6.997, 2.297, 8.935], [11.721, 4.059, 1.014], [11.567, 5.49, 11.447], [4.653, 8.522, 12.129], [9.481, 11.714, 6.127], [10.064, 3.754, 6.703], [7.284, 11.922, 5.573], [3.66, 1.441, 4.482], [7.094, 7.995, 4.823], [2.556, 6.178, 2.117], [9.016, 7.015, 5.743], [8.342, 1.467, 0.055], [5.183, 0.901, 2.844], [3.699, 9.845, 3.286], [4.876, 2.984, 9.681], [10.249, 3.974, 10.316], [9.123, 11.79, 1.002], [5.716, 6.956, 3.241], [4.258, 7.596, 8.583], [1.066, 3.71, 9.027], [11.907, 4.958, 7.552], [8.391, 5.29, 7.163], [6.075, 11.835, 10.972], [3.065, 9.857, 11.17], [2.237, 8.583, 5.873], [7.382, 8.038, 9.679], [8.179, 2.576, 2.845], [10.255, 3.569, 2.714], [0.537, 6.921, 3.027], [6.297, 9.795, 5.975], [7.521, 10.719, 2.26], [4.01, 7.957, 2.028], [6.123, 5.167, 7.239], [10.24, 10.497, 4.323], [3.335, 2.889, 0.813], [0.122, 1.635, 5.483], [8.553, 6.696, 0.378], [10.648, 12.016, 2.662], [11.841, 2.347, 10.189], [12.216, 1.974, 0.139], [10.962, 6.823, 8.585], [2.113, 1.176, 0.019], [11.533, 1.761, 3.357], [1.077, 3.661, 4.853], [1.446, 5.314, 10.656], [7.341, 0.486, 3.439], [0.139, 10.901, 1.707], [3.999, 5.47, 3.76], [0.746, 11.476, 9.156], [10.423, 8.383, 7.02], [9.306, 10.226, 7.859], [3.382, 6.639, 5.593], [10.514, 1.458, 6.841], [6.611, 3.881, 1.754], [3.255, 12.107, 6.097], [9.702, 11.483, 9.709], [11.609, 9.189, 0.485]]}}, "structure_relaxed_by_dft": {"cubic_cell_side_angstrom": 12.238, "positions_angstrom": {"H": [[11.087, 6.86, 11.69], [9.842, 6.571, 1.013], [2.43, 1.695, 3.834], [2.601, 0.055, 0.803], [7.541, 2.744, 6.032], [7.262, 4.99, 4.933], [5.241, 3.866, 2.366], [5.242, 1.942, 6.48], [1.773, 3.561, 3.522], [0.701, 4.318, 1.848], [7.932, 3.456, 8.775], [11.8, 7.413, 9.649], [1.442, 8.602, 7.128], [5.422, 4.111, 6.571], [4.291, 1.794, 10.376], [9.985, 6.476, 4.647], [9.457, 8.374, 2.249], [2.355, 0.884, 10.768], [0.495, 8.382, 2.811], [2.603, 10.198, 7.981], [0.484, 10.154, 8.42], [0.59, 1.848, 2.533], [0.385, 10.847, 6.205], [10.975, 8.042, 1.137], [2.316, 0.142, 2.7], [5.363, 0.107, 8.042], [3.182, 2.734, 6.895], [8.505, 5.805, 3.164], [5.856, 4.998, 8.73], [4.694, 2.589, 0.289], [0.808, 8.259, 10.109], [0.704, 11.169, 10.572], [6.408, 3.674, 0.308], [1.924, 6.529, 10.121], [10.085, 4.17, 8.841], [6.947, 1.674, 0.469], [0.586, 11.587, 0.453], [3.59, 5.259, 9.863], [12.226, 4.533, 4.649], [5.763, 3.164, 4.571], [1.592, 7.363, 0.029], [5.117, 0.578, 11.658], [0.395, 6.618, 4.432], [7.06, 4.319, 10.855], [11.573, 6.348, 2.283], [11.546, 9.8, 4.486], [3.453, 0.428, 7.398], [5.385, 1.828, 1.68], [3.156, 11.151, 11.818], [4.075, 2.676, 5.14], [3.252, 2.704, 2.262], [1.253, 8.881, 4.758], [4.155, 4.076, 4.247], [11.104, 0.97, 0.471], [0.372, 5.485, 6.429], [10.413, 4.833, 3.649], [2.03, 12.098, 8.793], [2.13, 4.256, 5.766], [9.15, 2.723, 0.275], [10.079, 3.814, 5.225], [1.406, 6.243, 8.105], [11.601, 8.841, 6.248]], "Si": [[5.313, 7.294, 6.685], [3.581, 9.737, 8.972], [3.154, 3.524, 8.147], [2.878, 4.96, 0.232], [8.339, 5.048, 10.99], [1.179, 11.792, 5.374], [8.724, 9.179, 3.263], [1.788, 11.092, 3.216], [5.432, 11.131, 8.935], [5.156, 11.026, 1.966], [7.402, 5.956, 2.177], [2.816, 5.86, 7.819], [1.165, 8.572, 11.506], [6.254, 10.066, 0.154], [8.157, 8.834, 11.722], [4.616, 4.946, 10.93], [9.899, 10.327, 11.654], [4.045, 9.971, 5.567], [11.245, 0.64, 8.845], [6.605, 1.482, 6.801], [7.94, 0.662, 10.2], [7.173, 3.525, 4.713], [5.43, 7.048, 10.543], [7.075, 9.731, 8.153], [8.771, 6.356, 9.153], [6.993, 2.313, 8.911], [11.726, 4.022, 1.028], [11.546, 5.475, 11.489], [4.634, 8.485, 12.143], [9.423, 11.725, 6.103], [10.053, 3.726, 6.712], [7.189, 11.873, 5.619], [3.752, 1.43, 4.421], [7.293, 8.045, 4.642], [2.581, 6.168, 2.179], [9.059, 6.986, 5.707], [8.347, 1.499, 0.03], [5.324, 0.894, 2.811], [3.73, 9.836, 3.27], [4.858, 2.969, 9.677], [10.224, 4.0, 10.318], [9.08, 11.81, 0.993], [5.731, 6.927, 3.334], [4.179, 7.535, 8.674], [1.035, 3.672, 9.09], [11.884, 4.926, 7.595], [8.399, 5.292, 7.157], [6.036, 11.861, 10.997], [3.032, 9.82, 11.209], [2.207, 8.581, 5.855], [7.34, 8.051, 9.699], [8.231, 2.667, 2.891], [10.31, 3.64, 2.788], [0.513, 6.912, 2.983], [6.222, 9.426, 6.063], [7.492, 10.851, 2.346], [4.062, 7.929, 2.061], [6.123, 5.226, 7.276], [10.272, 10.54, 4.308], [3.33, 2.832, 0.789], [0.168, 1.625, 5.477], [8.516, 6.708, 0.37], [10.639, 12.06, 2.64], [11.766, 2.322, 10.214], [12.192, 1.926, 0.148], [10.953, 6.818, 8.604], [2.089, 1.149, 12.203], [11.569, 1.782, 3.349], [1.145, 3.647, 4.858], [1.427, 5.279, 10.727], [7.46, 0.582, 3.56], [0.118, 10.902, 1.692], [3.981, 5.485, 3.872], [0.742, 11.444, 9.107], [10.428, 8.368, 7.016], [9.293, 10.209, 7.83], [3.325, 6.604, 5.726], [10.529, 1.431, 6.819], [6.593, 3.879, 1.758], [3.342, 12.101, 6.038], [9.682, 11.465, 9.683], [11.584, 9.195, 0.459]]}}, "run_times": ["melt and quenches on learned NEPs in LAMMPS, and an anneal on PET-MAD-S 1.6, 6 runs (144 to 145 atoms): 6,146 to 6,542 s each on 4 vCPUs (AMD EPYC).", "r²SCAN+rVV10 relaxation in VASP, 6 runs (144 to 145 atoms): 300 to 966 s each on 16 vCPUs (AMD EPYC, Intel Xeon).", "r²SCAN response to a field in VASP, with no result, 2 runs: 35 to 64 s each on 16 vCPUs (AMD EPYC, Intel Xeon).", "r²SCAN+rVV10 elastic constants in VASP, 6 runs (144 to 145 atoms): 503 to 1,052 s each on 16 vCPUs (AMD EPYC, Intel Xeon).", "HSE06 levels in VASP, 4 runs (144 atoms): 67 to 96 s each on 16 vCPUs (AMD EPYC).", "r²SCAN optical spectrum in VASP, 4 runs (144 atoms): 235 to 437 s each on 16 vCPUs (AMD EPYC, Intel Xeon).", "r²SCAN response to a field in VASP, 2 runs (144 atoms): 421 to 1,117 s each on 16 vCPUs (AMD EPYC, Intel Xeon).", "r²SCAN+rVV10 force constants in VASP, 2 runs (144 atoms): 391 to 628 s each on 16 vCPUs (AMD EPYC, Intel Xeon)."]}